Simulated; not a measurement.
{"material": "amorphous SiO₂/largely crystalline HfO₂ with an oxide layer of 75% Nb and 25% Te", "family": "dipole layers between amorphous silica and largely crystalline hafnia", "design": {"dopant": "Te", "codopant": "Nb", "share": 75}, "added_cations_1e14_per_cm2": {"Nb": 5.44, "Te": 1.81}, "method": "Learned potentials made this structure. NEP89 quenched the two films, and PET-MAD relaxed them, and then, with every mass set to 25 u, melted the middle of the stack at 5000 K, held it at 3200 K for 4.5 ps, cooled it to 1400 K in 9 ps and then to 100 K, and relaxed it. r²SCAN at 500 eV (PAW, Γ point, dipole correction) then relaxed it for up to 12 steps, towards 0.12 eV/Å. Atoms tagged 0 stayed where the potentials put them, and those tagged 2 moved as one body. The undoped stacks' and crystalline oxides' values were calculated beforehand in the DFT code, with the same PAW files. A threshold shift is the vacuum step of a blank, which is the same stack with a layer of HfO₂, less this stack's.", "check_against_measurements": "This method missed its check: for six elements, differences between mean shifts were 0.32 V off, where 0.25 was allowed and predicting no change gives 0.44. That supports a large change's direction, and not its size. The other quantities are unchecked. No measured shift was compared for Nb. No measured shift was compared for Te.", "limits": "There is no silicon channel, gate metal or fixed charge, and the layer was put at the interface by hand. The potentials have no explicit long-range electrostatics. PET-MAD's energies favour large dipoles more than r²SCAN's do, so it probably exaggerates differences between layers. The slab's free faces can set its gap. The melt's height is fixed by an assumed volume for each oxide, which the added thickness mostly repeats.", "note": "This is one small glass. Its step scatters from glass to glass by 0.6 to 1.2 V, depending on the layer, so only the mean of many is a prediction. A state's shares are as the DFT code divides it among the atoms, and another division would give other shares.", "zero_of_the_shifts": "The blank only adds HfO₂ to HfO₂, which should shift nothing, yet its vacuum step lies 0.26 ± 0.05 V from that of the stack with no layer, for an unknown cause. So the zero of these shifts is unsure by about that much, and those from the blank were mostly more negative than the measured ones.", "threshold_shift_of_all_cells_V": {"mean": -0.487, "standard_error": 0.064, "cells": 126, "mean_from_the_stack_with_no_layer": -0.21}, "r2SCAN": {"vacuum_step_hafnia_less_silica_eV": -0.084, "slab_gap_eV": 3.336, "highest_filled_state_shares": {"O": 0.93, "Si": 0.0, "Hf": 0.06, "Nb": 0.0, "Te": 0.01}, "lowest_empty_state_shares": {"O": 0.33, "Si": 0.01, "Hf": 0.02, "Nb": 0.63, "Te": 0.01}, "threshold_shift_V": -1.771, "largest_force_left_eV_per_angstrom": 0.119, "dopants": {"Nb": {"effective_coordination_number": 4.06, "oxygen_bond_angstrom": 1.874, "share_of_its_oxygens_on_Si": 0.09, "share_of_its_oxygens_on_Hf": 0.5}, "Te": {"effective_coordination_number": 3.71, "oxygen_bond_angstrom": 1.955, "share_of_its_oxygens_on_Si": 0.0, "share_of_its_oxygens_on_Hf": 0.62}}, "Si_O_Si_bridges": 47, "oxygens_on_one_Si": 2, "O_O_bonds": 0}, "structure_from_the_learned_potentials": {"cell_angstrom": [10.5, 10.5, 30.0], "elements": "O O O O O O O O O O Si O O Si O Si O Si Si Si O O Si O Si Si O O O O O O O O O Si Si Si Si O O O O Si Si Si Si O O O O O O Si O Si Si Si O Si Si O O O Si O O O O O O O Hf O O Hf O O O Hf Hf O Hf O Hf Hf Hf Hf O Hf O O Hf O O O Hf Hf Hf O O O O O O O O O O O O Hf Hf O Hf Hf O O O Hf O O Hf O O O O O Hf O O O O O O Hf O O Hf O O O O Hf O O Nb Nb O O O O Te O O O O O Nb Te Nb O O Nb O O O Nb O O O", "tags": "000000101001100110010111001110000001011111110011010100101011101010111111111211222211112211212122112222211112221211221211111121212122122122112222111111111111111111111111111", "positions_angstrom": [[5.554, 1.892, 6.271], [6.562, 4.452, 5.763], [10.26, 9.547, 7.708], [0.335, 1.472, 8.827], [4.855, 10.169, 7.635], [3.696, 0.195, 5.295], [8.472, 2.137, 11.632], [0.95, 10.071, 5.382], [1.342, 8.928, 12.483], [6.982, 8.707, 7.736], [5.445, 3.518, 6.565], [3.09, 7.447, 13.504], [8.422, 1.304, 17.489], [2.313, 3.588, 6.199], [0.058, 5.784, 7.974], [3.591, 6.955, 9.534], [2.728, 5.305, 12.217], [0.138, 5.9, 6.359], [1.889, 1.726, 8.431], [4.276, 7.668, 12.409], [4.656, 7.613, 8.541], [2.066, 7.028, 8.992], [1.459, 7.704, 13.49], [7.989, 3.784, 9.729], [2.177, 0.62, 5.755], [10.296, 10.442, 9.037], [9.6, 4.543, 11.781], [2.092, 0.824, 11.898], [7.029, 4.349, 12.132], [8.821, 9.131, 5.678], [3.919, 3.954, 6.107], [5.776, 3.847, 8.155], [0.394, 7.495, 6.01], [2.238, 0.575, 7.363], [6.264, 9.827, 5.495], [5.707, 10.108, 11.497], [7.304, 8.705, 6.123], [3.312, 1.519, 11.104], [0.804, 6.061, 9.347], [0.329, 6.596, 13.003], [8.859, 0.119, 9.805], [6.465, 5.823, 10.109], [3.616, 7.74, 10.939], [2.805, 4.588, 10.767], [7.601, 5.665, 6.205], [6.919, 4.729, 8.959], [8.609, 0.567, 11.362], [5.032, 9.108, 12.591], [7.612, 5.646, 7.828], [3.862, 5.359, 9.825], [9.173, 5.46, 5.759], [9.962, 0.167, 12.176], [2.057, 3.175, 7.746], [10.387, 9.056, 6.166], [0.84, 9.794, 10.099], [5.102, 0.3, 6.151], [6.761, 5.908, 11.72], [5.566, 8.991, 8.501], [1.382, 4.668, 10.018], [0.931, 10.203, 11.664], [8.292, 3.676, 11.335], [7.103, 7.134, 5.668], [1.363, 3.085, 13.736], [1.957, 2.213, 5.332], [9.735, 6.169, 11.861], [1.336, 4.87, 5.849], [5.773, 9.452, 10.025], [5.475, 6.556, 12.464], [3.266, 3.135, 11.392], [10.298, 6.717, 10.431], [3.009, 1.477, 9.542], [7.236, 10.418, 11.918], [0.458, 2.134, 15.247], [10.092, 2.015, 19.34], [8.348, 6.919, 21.049], [1.272, 7.173, 23.173], [1.547, 6.184, 16.919], [3.214, 4.084, 19.554], [8.272, 5.807, 24.649], [10.022, 4.508, 24.278], [4.774, 1.924, 23.176], [4.774, 5.804, 24.645], [10.072, 5.731, 20.53], [8.143, 1.418, 20.969], [1.35, 3.03, 19.595], [6.304, 0.413, 20.625], [6.52, 9.756, 24.275], [6.525, 4.511, 24.276], [8.535, 4.335, 20.493], [4.671, 2.806, 18.893], [6.52, 8.284, 22.883], [1.2, 4.408, 21.05], [1.271, 1.922, 23.177], [1.323, 9.725, 20.553], [1.271, 8.613, 24.698], [8.27, 0.554, 24.652], [5.007, 8.21, 19.415], [10.181, 0.345, 20.557], [10.02, 9.758, 24.276], [3.023, 3.033, 22.891], [10.022, 3.034, 22.89], [8.269, 8.613, 24.695], [4.775, 3.364, 24.702], [6.549, 2.476, 15.798], [4.316, 1.962, 17.029], [2.739, 1.564, 18.896], [4.614, 9.521, 20.97], [4.768, 0.554, 24.648], [10.022, 8.283, 22.886], [3.022, 8.285, 22.886], [6.198, 3.914, 19.629], [8.271, 7.172, 23.17], [2.83, 5.768, 20.637], [9.296, 9.491, 19.519], [4.771, 7.172, 23.171], [3.023, 4.508, 24.278], [1.405, 1.695, 21.119], [1.273, 5.803, 24.646], [3.842, 9.77, 18.616], [6.803, 5.571, 20.578], [9.398, 6.531, 18.697], [1.253, 6.942, 20.998], [8.16, 8.139, 18.682], [0.565, 3.435, 16.664], [8.273, 3.365, 24.702], [9.141, 8.438, 16.883], [10.019, 5.755, 22.69], [0.415, 4.715, 18.825], [8.272, 1.921, 23.177], [4.643, 1.712, 20.907], [1.271, 3.362, 24.705], [3.014, 0.506, 22.691], [4.784, 6.69, 21.024], [3.022, 5.757, 22.691], [10.018, 0.505, 22.692], [2.985, 0.185, 20.518], [4.771, 8.612, 24.699], [6.519, 0.506, 22.691], [8.086, 2.72, 19.158], [6.346, 1.525, 18.949], [1.269, 0.553, 24.65], [6.524, 5.756, 22.688], [6.525, 3.035, 22.888], [3.02, 9.759, 24.276], [1.426, 9.744, 17.513], [6.161, 5.154, 15.066], [2.932, 4.01, 13.633], [5.242, 3.809, 15.602], [9.047, 2.384, 14.702], [2.06, 1.005, 15.738], [8.181, 6.708, 12.032], [3.257, 4.865, 15.217], [9.982, 5.097, 17.186], [9.987, 0.241, 15.496], [6.776, 9.177, 19.857], [4.767, 0.939, 11.45], [4.618, 4.465, 17.365], [1.02, 8.146, 14.964], [3.32, 6.04, 17.114], [5.789, 8.715, 15.678], [3.243, 0.422, 17.079], [8.484, 4.025, 17.68], [4.152, 7.403, 16.306], [0.195, 9.215, 16.302], [4.431, 2.987, 13.916], [7.062, 10.161, 15.218], [6.312, 8.687, 17.473], [7.969, 1.251, 15.768], [6.524, 6.765, 19.046], [3.442, 6.793, 18.898], [4.37, 9.968, 15.86]]}, "structure_after_r2SCAN": {"cell_angstrom": [10.5, 10.5, 30.0], "elements": "O O O O O O O O O O Si O O Si O Si O Si Si Si O O Si O Si Si O O O O O O O O O Si Si Si Si O O O O Si Si Si Si O O O O O O Si O Si Si Si O Si Si O O O Si O O O O O O O Hf O O Hf O O O Hf Hf O Hf O Hf Hf Hf Hf O Hf O O Hf O O O Hf Hf Hf O O O O O O O O O O O O Hf Hf O Hf Hf O O O Hf O O Hf O O O O O Hf O O O O O O Hf O O Hf O O O O Hf O O Nb Nb O O O O Te O O O O O Nb Te Nb O O Nb O O O Nb O O O", "tags": "000000101001100110010111001110000001011111110011010100101011101010111111111211222211112211212122112222211112221211221211111121212122122122112222111111111111111111111111111", "positions_angstrom": [[5.554, 1.892, 6.271], [6.562, 4.452, 5.763], [10.26, 9.547, 7.708], [0.335, 1.472, 8.827], [4.855, 10.169, 7.635], [3.696, 0.195, 5.295], [8.531, 2.116, 11.62], [0.95, 10.071, 5.382], [1.369, 8.88, 12.497], [6.982, 8.707, 7.736], [5.445, 3.518, 6.565], [3.126, 7.419, 13.535], [8.4, 1.122, 17.778], [2.313, 3.588, 6.199], [0.058, 5.784, 7.974], [3.623, 6.923, 9.575], [2.703, 5.204, 12.381], [0.138, 5.9, 6.359], [1.889, 1.726, 8.431], [4.313, 7.637, 12.446], [4.656, 7.613, 8.541], [2.106, 6.976, 9.002], [1.482, 7.657, 13.518], [7.98, 3.761, 9.714], [2.177, 0.62, 5.755], [10.296, 10.442, 9.037], [9.621, 4.518, 11.754], [2.055, 0.788, 11.894], [7.052, 4.316, 12.123], [8.821, 9.131, 5.678], [3.919, 3.954, 6.107], [5.776, 3.847, 8.155], [0.394, 7.495, 6.01], [2.238, 0.575, 7.363], [6.264, 9.827, 5.495], [5.706, 10.08, 11.508], [7.304, 8.705, 6.123], [3.286, 1.491, 11.125], [0.834, 6.021, 9.357], [0.353, 6.562, 12.989], [8.858, 0.115, 9.796], [6.482, 5.816, 10.114], [3.648, 7.721, 10.973], [2.814, 4.559, 10.906], [7.601, 5.665, 6.205], [6.919, 4.729, 8.959], [8.616, 0.54, 11.362], [5.089, 9.062, 12.612], [7.612, 5.646, 7.828], [3.881, 5.342, 9.959], [9.173, 5.46, 5.759], [9.94, 0.069, 12.179], [2.057, 3.175, 7.746], [10.387, 9.056, 6.166], [0.832, 9.766, 10.092], [5.102, 0.3, 6.151], [6.785, 5.878, 11.729], [5.566, 8.991, 8.501], [1.421, 4.654, 10.075], [0.922, 10.14, 11.671], [8.314, 3.65, 11.319], [7.103, 7.134, 5.668], [1.441, 2.898, 14.053], [1.957, 2.213, 5.332], [9.758, 6.142, 11.858], [1.336, 4.87, 5.849], [5.782, 9.444, 10.023], [5.498, 6.504, 12.486], [3.281, 3.085, 11.459], [10.312, 6.687, 10.42], [2.992, 1.48, 9.554], [7.229, 10.424, 11.914], [0.567, 1.932, 15.611], [10.124, 1.725, 19.694], [8.366, 6.605, 21.439], [1.289, 6.84, 23.557], [1.54, 6.156, 17.192], [3.28, 3.736, 20.034], [8.288, 5.474, 25.033], [10.039, 4.175, 24.662], [4.791, 1.59, 23.56], [4.791, 5.471, 25.029], [10.092, 5.432, 20.918], [8.184, 1.104, 21.357], [1.389, 2.737, 19.957], [6.346, 0.091, 21.009], [6.537, 9.423, 24.659], [6.541, 4.178, 24.66], [8.557, 4.037, 20.87], [4.726, 2.496, 19.311], [6.537, 7.951, 23.267], [1.201, 4.092, 21.421], [1.288, 1.589, 23.561], [1.344, 9.432, 20.882], [1.287, 8.28, 25.082], [8.286, 0.222, 25.036], [5.022, 7.894, 19.802], [10.203, 0.059, 20.932], [10.036, 9.425, 24.66], [3.04, 2.7, 23.276], [10.039, 2.701, 23.274], [8.286, 8.28, 25.079], [4.792, 3.031, 25.086], [6.575, 2.261, 15.975], [4.527, 1.619, 17.463], [2.764, 1.26, 19.223], [4.629, 9.192, 21.348], [4.785, 0.221, 25.032], [10.039, 7.95, 23.27], [3.038, 7.952, 23.27], [6.23, 3.67, 19.924], [8.288, 6.839, 23.555], [2.848, 5.453, 21.013], [9.297, 9.252, 19.851], [4.788, 6.839, 23.555], [3.04, 4.175, 24.662], [1.441, 1.392, 21.477], [1.289, 5.47, 25.03], [3.916, 9.479, 18.979], [6.825, 5.297, 20.944], [9.395, 6.239, 19.085], [1.273, 6.624, 21.387], [8.195, 7.885, 18.987], [0.613, 3.236, 17.013], [8.289, 3.032, 25.086], [9.28, 8.123, 17.218], [10.036, 5.422, 23.074], [0.536, 4.507, 19.176], [8.289, 1.588, 23.562], [4.671, 1.389, 21.273], [1.288, 3.028, 25.09], [3.031, 0.173, 23.075], [4.811, 6.373, 21.389], [3.039, 5.424, 23.076], [10.034, 0.172, 23.077], [3.007, -0.119, 20.888], [4.788, 8.279, 25.083], [6.536, 0.173, 23.076], [8.134, 2.439, 19.536], [6.421, 1.237, 19.378], [1.286, 0.22, 25.034], [6.54, 5.423, 23.072], [6.541, 2.702, 23.273], [3.037, 9.426, 24.66], [1.597, 9.389, 17.7], [6.09, 4.944, 15.46], [2.931, 3.934, 13.859], [5.201, 3.552, 15.907], [9.164, 2.135, 15.0], [2.202, 0.896, 16.162], [8.202, 6.676, 12.039], [3.198, 4.794, 15.434], [10.018, 4.884, 17.582], [10.112, 0.017, 15.927], [6.786, 8.873, 20.192], [4.733, 0.882, 11.455], [4.418, 4.161, 17.634], [1.039, 8.042, 14.999], [3.304, 5.867, 17.41], [5.904, 8.489, 15.973], [3.363, 0.144, 17.441], [8.572, 3.775, 18.086], [4.275, 7.184, 16.686], [0.301, 8.898, 16.551], [4.422, 2.892, 14.146], [7.175, 9.923, 15.486], [6.465, 8.444, 17.742], [8.021, 1.054, 16.046], [6.556, 6.495, 19.4], [3.446, 6.466, 19.251], [4.488, 9.729, 16.169]]}, "run_times": ["melt and quench of 2 cells with the learned potential PET-MAD, 64 runs (171 atoms): 3,088 to 7,959 s each on 4 vCPUs (AMD EPYC, Intel Xeon).", "r²SCAN relaxation, 128 runs (171 atoms): 127 to 1,144 s each on 16 vCPUs (AMD EPYC, Intel Xeon).", "HSE06 single point, 4 runs (171 atoms): 452 to 833 s each on 16 vCPUs (AMD EPYC, Intel Xeon)."]}